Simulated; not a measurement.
{"formula": "Cu2GaTeS2", "space_group": "Cc", "property": "band gap", "method": {"name": "HSE06, without phonons or spin–orbit coupling", "program": "dft", "known_error": "In our tests HSE06 closed several narrow gaps, of up to 0.3 eV, and an optical one of 0.75 eV. A zero can also be false where the real crystal has a lower symmetry."}, "notes": ["The calculation keeps the crystal's symmetry, so it could miss a gap that needs orbitals or charges to order, or atoms to pair."], "values": {"band_gap_eV": 0.0, "band_gap_with_spin_orbit_eV": null}, "structure": {"cell": {"a": 6.741, "b": 11.556, "c": 6.743, "beta": 109.15}, "sites": [["Cu", "4a", 0, 0.08, 0], ["Cu", "4a", 0.0594, 0.2305, 0.5033], ["Ga", "4a", 0.0633, 0.399, 0.0409], ["Te", "4a", 0.4066, 0.0917, 0.1321], ["S", "4a", 0.4142, 0.2572, 0.6458], ["S", "4a", 0.4194, 0.4159, 0.1446]], "relaxed_in": "r²SCAN", "starting_structure": "a calculated one from the Open Quantum Materials Database"}, "ground_state": {"method": "r²SCAN", "program": "dft", "energy_above_hull_meV_per_atom": 64, "band_gap_eV": 0.0, "band_gap_with_spin_orbit_eV": 0.0, "magnetic_order": "none"}, "notes_on_the_results": {"notes": ["HSE06 with spin–orbit coupling wasn't run, since so plain a metal would have no gap with it either."]}, "run_times": {"this_property": ["HSE06 single point with band energies (12 atoms, 63 k-points, bands at 8 k-points): 48 s on 16 vCPUs (AMD EPYC).", "HSE06 single point (12 atoms, 63 k-points): 31 s on 16 vCPUs (AMD EPYC).", "Together these used 21 vCPU-minutes."]}}